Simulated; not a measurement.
{"formula": "SrLa3Mn4O12", "space_group": "Im-3m", "property": "plasma frequency and Fermi velocity", "method": {"name": "r²SCAN+U (U = 1.7 eV on Mn)", "program": "The DFT code and BoltzTraP2 26.3.1", "known_error": "In our tests on 28 metals, its plasma frequencies missed the measured ones by 13% in the median and were mostly too high, most of all in the magnets Fe and FeSn, at 1.7 and 2.6 times the measured."}, "notes": ["BoltzTraP2 interpolated the bands from 104 irreducible k-points. The sums over the Fermi surface are at 300 K, without spin–orbit coupling. The plasma frequency is Drude's, unscreened. All electrons are taken to have one mean free path λ, which isn't calculated. Correlations that make electrons heavier are left out.", "These figures depend on the U, and this method can leave a real Mott insulator metallic.", "These are the figures of the magnetic order that is given, and can change much with that order.", "The remaining notes are on the crystal's structure and ground state.", "r²SCAN+U can choose the wrong magnetic order, or give one to a crystal that really has none."], "caution": "The crystal's structure or ground state is in some doubt; see the notes after the results.", "structure": {"cell": {"a": 7.768}, "sites": [["Sr", "2a", 0, 0, 0], ["La", "6b", 0, 0.5, 0.5], ["Mn", "8c", 0.25, 0.25, 0.25], ["O", "24h", 0, 0.2537, 0.2537]], "relaxed_in": "r²SCAN+U (U = 1.7 eV on Mn)", "starting_structure": "a calculated one from the Alexandria database"}, "values": {"plasma_frequency_eV": 3.37, "rms_fermi_velocity_1e5_m_per_s": 8.24, "resistivity_times_mean_free_path_1e-16_ohm_m2": 36.0, "spin_polarisation_of_current_percent": 100}, "ground_state": {"method": "r²SCAN+U", "program": "dft", "energy_above_hull_meV_per_atom": 16, "magnetic_order": "ferromagnetic"}, "notes_on_the_results": {"notes": ["The mean plasma frequency is 3.37 eV for the majority spin and 0.00 eV for the minority spin, which add in squares. In these sums the two spins have 0.08 and 0.00 states per eV and atom. With one relaxation time, the current's spin polarisation is 100%, in favour of the majority spin.", "The remaining notes are on the crystal's structure and ground state.", "The crystal lies 16 meV per atom above another structure of this formula, one from the Materials Project in space group R-3c.", "The Mn ions lie on a symmetry axis and, by a rough count from the net moment, may have their d level partly filled, and no run started from a Jahn–Teller distortion that alternates from ion to ion. So r²SCAN+U could have missed a gap that needs such a distortion, or an order of the orbitals or charges.", "The crystal comes out as a metal with its U, which suits insulators: a U favours moments, and an order of charges or orbitals that would open a gap can be missed."]}, "run_times": {"this_property": ["r²SCAN+U single point with band energies, 5 runs (20 atoms, 8×8×8 k-mesh, spin-polarised): from 20 s (bands at 20 k-points) to 2.1 min (bands at 320 k-points) on 16 vCPUs, summing to 4.1 min.", "BoltzTraP2, band interpolation and Boltzmann transport, 3 runs (20 atoms, 5 bands): from 6 s (20 irreducible k-points) to 7 s (104 irreducible k-points) on 4 vCPUs (Intel Xeon), summing to 19 s.", "Together these used 66 vCPU-minutes."]}}